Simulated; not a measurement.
{"title": "First ligand exchange, on TiN(111), with a full layer of NH in the places of the next N: SiH₂Cl₂ binds at N–H and loses Cl as HCl", "sort": "first ligand exchange", "process": "Steps of this sort occur in a precursor's half-cycle of atomic layer deposition. These molecules and this surface are one of many combinations that were calculated for comparison, and need not be a working process.", "equation": "N–H* + SiH₂Cl₂ → N–SiH₂Cl* + HCl", "notation": "A star marks what is bound to the surface.", "surface": "TiN(111), with a full layer of NH in the places of the next N", "molecules": ["SiH₂Cl₂, dichlorosilane (DCS)", "HCl, hydrogen chloride"], "series": [{"series": "on several surfaces: SiH₂Cl₂ binds at X–H and loses Cl as HCl", "what_changes": "the surface", "here": "TiN(111), with a full layer of NH in the places of the next N"}, {"series": "on TiN(111), with a full layer of NH in the places of the next N: SiH₂L₂ binds at N–H and loses L as HL", "what_changes": "the ligand L", "here": "Cl"}, {"series": "on TiN(111), with a full layer of NH in the places of the next N: a precursor of Si binds at N–H and loses Cl as HCl", "what_changes": "the rest of the precursor", "here": "SiH₂Cl₂"}], "method": {"slab": "The slab was cut from the bulk crystal, with 7 atomic layers, of which 4 are Ti. The lowest 3 are held at the bulk's places. A held layer of O covers its back. The cell has r²SCAN+rVV10's own lattice constants. The full, ordered layer is an idealised ending. For this record DFT relaxed all but the 48 held atoms of the slab's 120 (Ti₄₈N₄₈H₁₂O₁₂), in a periodic cell of 10.35 by 10.35 Å at 120° (0.93 nm²) that is 27.5 Å high.", "dft": "Plane-wave PAW DFT in our DFT code, with a cutoff of 540 eV (around which the plane waves fade out), a 3×3 mesh of k-points shifted from Γ by 0.5 and 0.5 of a step, Gaussian smearing of 0.2 eV and a dipole correction. Each gas is one molecule in a box, at the same cutoff. Structures were converged on r²SCAN+rVV10's own forces, to 0.03 eV/Å unless a doubt says otherwise, by our optimiser, in which a learned potential only chooses the next point. Each energy is then a single point with a search for lower electronic states, magnetic ones included. The values in rev-vdW-DF2 and RPBE are such single points on r²SCAN+rVV10's structures, and not those methods' own minima or saddles. RPBE has no dispersion term, so can put a state that dispersion binds, as it does a large adsorbed molecule, far too high.", "search": "Paths were searched with the potential PET-MAD (PET-MAD-S 1.6, learned from r²SCAN without spin), with D3(BJ) added. From 6 choices of reacting atoms it relaxed 212 poses with the bonds half made, tried to climb from 38 of them to saddles, and drove the bonds from 20 other starts, and found 44 paths, repeats included. The choices were of these sorts: at an NH bonded to three Ti, with that group's own hydrogen; at an NH bonded to three Ti, with the proton of a neighbour, an NH bonded to three Ti. A second learned potential made 139 further searches for saddles and relaxed 200 poses of the adsorbed gas. The path that is given began as the second potential's proposal. 8 of the lowest paths were then tried in DFT. The record gives one that runs downhill from the gas if there is one, and otherwise the lowest, preferring those without side reactions. Each saddle has a negative curvature in DFT, and was followed down on both sides. A lower path, or another reaction altogether, may exist. Any barrier between the gas and the path's start wasn't searched for in DFT.", "zero_point_terms": "They are harmonic, from the vibrations of 14 atoms at and around the reacting bonds, with all the others held. Each is for r²SCAN+rVV10's own states, and needn't suit a method whose value is between others.", "warnings": "The optimiser's points go through the program's interface for dynamics, which can warn of a trajectory's energy whenever the search jumps to an unrelated structure. A real change of electronic state at a given structure shows against its single point, and is then listed as a doubt."}, "known_errors": ["This sort of step missed our check against measurements. Against 4 measured apparent activation energies, of silanes with silica's OH and of water with Al–CH₃, with zero-point terms added, r²SCAN+rVV10 was off by 0.27 eV on average (31% of their mean size), and too low in 2. On the same structures the error was 0.26 eV (30%) in HSE06-D3(BJ), 0.28 eV (33%) in rev-vdW-DF2, 0.48 eV (56%) in RPBE. Of 5 differences over 0.3 eV between those cases, r²SCAN+rVV10 had the right sign in 3, and was off by 0.45 eV (55%) on average. One reference was measured in supercritical CO₂, and one is our slope through two measured rates. No barrier of a metal precursor, or on a nitride, was checked. As a rough test of energies, one molecule's ligand exchanges in r²SCAN+rVV10 released this share of a whole cycle's measured heat, which includes the film's condensation: 72% for Al₂O₃.", "In 97 random steps of this kind, searched with one potential, a second search with twice the tries found a path more than 0.1 eV lower, or one with no barrier, in 16, where barriers averaged 0.9 eV. Three slower ones hadn't ended, and neither search can find a mechanism that wasn't among its routes.", "On our structures, mostly of non-metals, VASP's single points repeated 133 of r²SCAN+rVV10's barriers to 0.008 eV on average (1% of their mean size), and 159 reaction energies to 0.012 eV (1%). A finer k-mesh moved such values by under 0.01 eV on average (under 1%), and by 0.17 eV at most.", "Energies are electronic ones, extrapolated to no smearing, with no zero-point, thermal or entropy terms and no spin–orbit coupling. They hold for this slab and coverage, and the slab's size wasn't varied for this case."], "reacting_bonds": {"site_and_mechanism": "at an NH bonded to three Ti, with the proton of a neighbour, an NH bonded to three Ti", "bonds_to_form": ["H104–Cl125", "Si121–N97"], "bonds_to_break": ["N103–H104", "Si121–Cl125"], "pairs_that_the_search_drew_together": ["H98–N103"], "bonds_free_to_break_or_stay": ["N97–H98"]}, "outcome": "4 saddles were found on the path.", "values": [{"quantity": "barrier", "definition": "The energy of saddle 1 less that of the adsorbed complex. It's the path's largest rise from a minimum to a later saddle. The path itself starts 0.04 eV above the latter, and no barrier between those two was calculated. In RPBE, another of the path's saddles or minima gives a larger value, which is the one given.", "eV": {"r²SCAN+rVV10": 0.48, "rev-vdW-DF2": 0.49, "RPBE": 0.92}, "agreement": "The slab's 2 methods with dispersion span 0.01 eV, or 2% of r²SCAN+rVV10's value.", "zero_point_term_to_add_eV": {"r²SCAN+rVV10": 0.02}}, {"quantity": "saddle's energy from the gas", "definition": "The energy of saddle 1 less that of the reactants apart. It's negative where the saddle lies below the gas's level. In RPBE, another of the path's saddles or minima gives a larger value, which is the one given.", "eV": {"r²SCAN+rVV10": 0.13, "rev-vdW-DF2": 0.18, "RPBE": 1.13}, "agreement": "The slab's 2 methods with dispersion agree on the sign, and span 0.05 eV, or 38% of r²SCAN+rVV10's value. RPBE, without dispersion, has the same sign as r²SCAN+rVV10.", "zero_point_term_to_add_eV": {"r²SCAN+rVV10": 0.03}}, {"quantity": "reverse barrier, out of an earlier well", "definition": "The energy of saddle 1 less that of intermediate 4. It's the largest such rise on the way back from the path's end. In RPBE, another of the path's saddles or minima gives a larger value, which is the one given. Intermediate 4 comes before the step's own change is complete, and from the path's end back to it the largest rise is only 0.06 eV in r²SCAN+rVV10.", "eV": {"r²SCAN+rVV10": 1.03, "rev-vdW-DF2": 1.0, "RPBE": 0.89}, "agreement": "The slab's 2 methods with dispersion span 0.03 eV, or 3% of r²SCAN+rVV10's value.", "zero_point_term_to_add_eV": {"r²SCAN+rVV10": -0.02}}, {"quantity": "largest rise", "definition": "Each method's own largest rise from one state to a later one, between the reactants and the products, among the states that it calculated. In r²SCAN+rVV10 it's from the adsorbed complex to saddle 1.", "eV": {"r²SCAN+rVV10": 0.48, "rev-vdW-DF2": 0.49, "RPBE": 1.13}, "agreement": "The slab's 2 methods with dispersion span 0.01 eV, or 2% of r²SCAN+rVV10's value.", "zero_point_term_to_add_eV": {"r²SCAN+rVV10": 0.02}}, {"quantity": "adsorption energy", "definition": "The energy of the adsorbed complex less that of the reactants apart. It's negative where the gas binds, before it reacts. Only places near the reacting sites were searched.", "eV": {"r²SCAN+rVV10": -0.35, "rev-vdW-DF2": -0.31, "RPBE": 0.2}, "agreement": "The slab's 2 methods with dispersion agree on the sign, and span 0.04 eV, or 11% of r²SCAN+rVV10's value. RPBE, without dispersion, has the opposite sign to r²SCAN+rVV10.", "zero_point_term_to_add_eV": {"r²SCAN+rVV10": 0.01}}, {"quantity": "reaction energy", "definition": "The energy of the products apart less that of the reactants apart. It's negative where the step releases energy. The surface after was relaxed from this path's end, and may not be in its lowest form.", "eV": {"r²SCAN+rVV10": -0.42, "rev-vdW-DF2": -0.4, "RPBE": 0.2}, "agreement": "The slab's 2 methods with dispersion agree on the sign, and span 0.02 eV, or 5% of r²SCAN+rVV10's value. RPBE, without dispersion, has the opposite sign to r²SCAN+rVV10.", "zero_point_term_to_add_eV": {"r²SCAN+rVV10": -0.08}}, {"quantity": "reaction energy before anything leaves", "definition": "The energy of the path's end less that of the reactants apart.", "eV": {"r²SCAN+rVV10": -0.73, "rev-vdW-DF2": -0.66, "RPBE": 0.29}, "agreement": "The slab's 2 methods with dispersion agree on the sign, and span 0.07 eV, or 10% of r²SCAN+rVV10's value. RPBE, without dispersion, has the opposite sign to r²SCAN+rVV10.", "zero_point_term_to_add_eV": {"r²SCAN+rVV10": -0.04}}, {"quantity": "desorption energy of what leaves", "definition": "The energy of the products apart less that of the path's end. It includes the surface's relaxation afterwards, and no barrier to it was searched for.", "eV": {"r²SCAN+rVV10": 0.3, "rev-vdW-DF2": 0.27, "RPBE": -0.09}, "agreement": "The slab's 2 methods with dispersion agree on the sign, and span 0.03 eV, or 10% of r²SCAN+rVV10's value. RPBE, without dispersion, has the opposite sign to r²SCAN+rVV10.", "zero_point_term_to_add_eV": {"r²SCAN+rVV10": -0.04}}], "rate_constants": {"about": "log₁₀ of rates in s⁻¹ over one saddle at one site, by harmonic transition-state theory. Each takes its method's energies, and r²SCAN+rVV10's quantum vibrations of the atoms that the zero-point terms cover, with those under 50 cm⁻¹ raised to that. The spread is that of the methods with dispersion. It isn't the whole error, since tunnelling, other paths, anharmonic motion and the other atoms' entropy are left out. None is given where a barrier is too low for the theory, or from a molecule that the method binds by under 3kT. They haven't been checked against measurements, and aren't rates of growth or etching.", "tables": [{"of": "From the gas over saddle 1. It's for a free site and an ideal gas at 1 Torr, and holds while adsorbed molecules mostly desorb again. None is given where they would mostly fill the site. In RPBE another saddle or minimum gives a larger rise, so there the step is probably slower.", "rates": [{"celsius": 100, "log10_per_second": {"r²SCAN+rVV10": -1.8, "rev-vdW-DF2": -2.4, "RPBE": -13.6}, "spread_in_decades": 0.6}, {"celsius": 200, "log10_per_second": {"r²SCAN+rVV10": -1.2, "rev-vdW-DF2": -1.7, "RPBE": -10.5}, "spread_in_decades": 0.5}, {"celsius": 300, "log10_per_second": {"r²SCAN+rVV10": -0.8, "rev-vdW-DF2": -1.2, "RPBE": -8.4}, "spread_in_decades": 0.4}, {"celsius": 400, "log10_per_second": {"r²SCAN+rVV10": -0.5, "rev-vdW-DF2": -0.8, "RPBE": -7.0}, "spread_in_decades": 0.3}]}, {"of": "From the adsorbed complex over saddle 1. The molecule can desorb instead, so this doesn't rank gases by how readily they react. In RPBE another saddle or minimum gives a larger rise, so there the step is probably slower.", "rates": [{"celsius": 100, "log10_per_second": {"r²SCAN+rVV10": 4.9, "rev-vdW-DF2": 4.9, "RPBE": null}, "spread_in_decades": 0.0}, {"celsius": 200, "log10_per_second": {"r²SCAN+rVV10": 6.3, "rev-vdW-DF2": 6.3, "RPBE": null}, "spread_in_decades": 0.0}, {"celsius": 300, "log10_per_second": {"r²SCAN+rVV10": 7.2, "rev-vdW-DF2": 7.2, "RPBE": null}, "spread_in_decades": 0.0}, {"celsius": 400, "log10_per_second": {"r²SCAN+rVV10": 7.9, "rev-vdW-DF2": 7.8, "RPBE": null}, "spread_in_decades": 0.1}]}, {"of": "Backwards from intermediate 4 over saddle 1. In RPBE another saddle or minimum gives a larger rise, so there the step is probably slower.", "rates": [{"celsius": 100, "log10_per_second": {"r²SCAN+rVV10": -1.0, "rev-vdW-DF2": -0.6, "RPBE": null}, "spread_in_decades": 0.4}, {"celsius": 200, "log10_per_second": {"r²SCAN+rVV10": 1.9, "rev-vdW-DF2": 2.3, "RPBE": null}, "spread_in_decades": 0.4}, {"celsius": 300, "log10_per_second": {"r²SCAN+rVV10": 3.9, "rev-vdW-DF2": 4.1, "RPBE": null}, "spread_in_decades": 0.2}, {"celsius": 400, "log10_per_second": {"r²SCAN+rVV10": 5.2, "rev-vdW-DF2": 5.4, "RPBE": null}, "spread_in_decades": 0.2}]}]}, "notes": ["Where two minima follow each other on the path, the saddle between them wasn't located. They can differ in conformation or in bonding.", "A separate search over sites and conformers found no product of this equation alone that lies more than 0.05 eV below this path's."], "states": {"about": "All of these are r²SCAN+rVV10's, unless a key names another method. An atom's number is its place in the cell, and a bonded neighbour is any atom within about 1.3 times the sum of the covalent radii, which at a saddle can be a mere contact. Energies count from the surface before the step, with any arriving gas far away. An imaginary wavenumber is from DFT's curvature along a direction that the optimiser's model gave, so its size is a lower limit. Stiff vibrations are the harmonic ones above 1300 cm⁻¹, of the atoms around the reacting bonds alone. Where a molecule has no bound empty level, its LUMO is a state of its box. The dipole is the whole cell's, and is positive where its positive end is on top.", "in_order": [{"state": "the surface before the step", "is": "a minimum", "lengths_Å": {"N103–H104": 1.01, "H98–N103": 3.16, "N97–H98": 1.01}, "stiff_vibrations_per_cm": [3509, 3512], "bonded_neighbours_Å": {"N97": "H98 1.01, Ti82 2.03, Ti79 2.03, Ti83 2.03", "H98": "N97 1.01", "N103": "H104 1.01, Ti82 2.03, Ti84 2.03, Ti73 2.03", "H104": "N103 1.01"}, "bader_charges_e": {"N97": -1.45, "H98": 0.35, "N103": -1.45, "H104": 0.35}, "work_function_eV": 2.49, "dipole_e_Å": 1.76}, {"state": "the arriving gas", "is": "a molecule of SiH₂Cl₂", "lengths_Å": {"Si121–Cl125": 2.04}, "stiff_vibrations_per_cm": [2266, 2280], "bonded_neighbours_Å": {"Si121": "H122 1.47, H123 1.47, Cl124 2.04, Cl125 2.04", "Cl125": "Si121 2.04"}, "bader_charges_e": {"Si121": 2.91, "Cl125": -0.78}, "homo_lumo_gap_eV": {"r²SCAN+rVV10": 7.38}}, {"state": "the adsorbed complex", "is": "a minimum off the path, the lowest that was found with the gas whole, which may lie at another site", "energy_eV": -0.35, "lengths_Å": {"Si121–Cl125": 2.04, "Cl125–H98": 2.77, "Cl124–H94": 2.86}, "stiff_vibrations_per_cm": [2258, 2276, 3507, 3535], "bonded_neighbours_Å": {"H94": "N93 1.01", "H98": "N97 1.01", "Si121": "H122 1.47, H123 1.47, Cl124 2.04, Cl125 2.04", "Cl124": "Si121 2.04", "Cl125": "Si121 2.04"}, "bader_charges_e": {"H94": 0.35, "H98": 0.35, "Si121": 2.9, "Cl124": -0.78, "Cl125": -0.78, "sum over the atoms from the gas": 0.0}, "work_function_eV": 2.45, "dipole_e_Å": 1.78}, {"state": "the path's start", "is": "a minimum", "energy_eV": -0.31, "lengths_Å": {"H104–Cl125": 4.14, "Si121–N97": 3.86, "N103–H104": 1.01, "Si121–Cl125": 2.05, "H98–N103": 3.07, "N97–H98": 1.01}}, {"state": "saddle 1", "is": "a saddle", "energy_eV": 0.13, "lengths_Å": {"H104–Cl125": 2.92, "Si121–N97": 2.19, "N103–H104": 1.02, "Si121–Cl125": 2.1, "H98–N103": 2.19, "N97–H98": 1.03}, "angles_deg": {"N103–H104–Cl125": 132, "Si121–Cl125–H104": 98, "Cl125–Si121–N97": 97, "H98–N97–Si121": 79}, "imaginary_wavenumber_per_cm": 93, "stiff_vibrations_per_cm": [2206, 2277, 3297, 3492], "bonded_neighbours_Å": {"N97": "H98 1.03, Ti79 2.07, Ti83 2.11, Ti82 2.17, Si121 2.19", "H98": "N97 1.03", "N103": "H104 1.02, Ti73 2.03, Ti84 2.04, Ti82 2.05", "H104": "N103 1.02", "Si121": "H122 1.47, H123 1.47, Cl125 2.10, Cl124 2.15, N97 2.19", "Cl125": "Si121 2.10"}, "bader_charges_e": {"N97": -1.6, "H98": 0.4, "N103": -1.47, "H104": 0.38, "Si121": 2.86, "Cl125": -0.79}, "work_function_eV": 4.52, "dipole_e_Å": 0.72}, {"state": "intermediate 1", "is": "a minimum", "energy_eV": -0.08, "lengths_Å": {"H104–Cl125": 2.52, "Si121–N97": 1.82, "N103–H104": 1.02, "Si121–Cl125": 2.3, "H98–N103": 2.05, "N97–H98": 1.04}, "other_bonds_since_the_reactants": "Ti82–H98 formed"}, {"state": "saddle 2", "is": "a saddle", "energy_eV": -0.05, "lengths_Å": {"H104–Cl125": 2.19, "Si121–N97": 1.79, "N103–H104": 1.03, "Si121–Cl125": 2.74, "H98–N103": 2.06, "N97–H98": 1.05}, "angles_deg": {"N103–H104–Cl125": 147, "Si121–Cl125–H104": 86, "Cl125–Si121–N97": 94, "H98–N97–Si121": 91}, "imaginary_wavenumber_per_cm": 66, "stiff_vibrations_per_cm": [2241, 2284, 3053, 3196], "bonded_neighbours_Å": {"N97": "H98 1.05, Si121 1.79, Ti83 2.22, Ti79 2.27, Ti82 2.31", "H98": "N97 1.05, Ti82 2.11", "N103": "H104 1.03, Ti84 2.00, Ti82 2.02, Ti73 2.03", "H104": "N103 1.03", "Si121": "H123 1.47, H122 1.47, N97 1.79, Cl124 2.17", "Cl125": "none"}, "bader_charges_e": {"N97": -1.82, "H98": 0.39, "N103": -1.5, "H104": 0.44, "Si121": 2.89, "Cl125": -0.73}, "work_function_eV": 4.9, "dipole_e_Å": 0.52, "other_bonds_since_the_reactants": "Ti82–H98 formed"}, {"state": "intermediate 2", "is": "a minimum", "energy_eV": -0.11, "lengths_Å": {"H104–Cl125": 2.21, "Si121–N97": 1.76, "N103–H104": 1.04, "Si121–Cl125": 3.55, "H98–N103": 1.98, "N97–H98": 1.05}, "other_bonds_since_the_reactants": "Ti82–H98 formed"}, {"state": "intermediate 3", "is": "a minimum", "energy_eV": -0.21, "lengths_Å": {"H104–Cl125": 2.11, "Si121–N97": 1.74, "N103–H104": 1.05, "Si121–Cl125": 4.99, "H98–N103": 1.99, "N97–H98": 1.05}, "other_bonds_since_the_reactants": "Ti82–H98 formed"}, {"state": "saddle 3", "is": "a saddle", "energy_eV": 0.12, "lengths_Å": {"H104–Cl125": 2.11, "Si121–N97": 1.72, "N103–H104": 1.05, "Si121–Cl125": 4.77, "H98–N103": 1.42, "N97–H98": 1.32}, "angles_deg": {"N103–H104–Cl125": 164, "Si121–Cl125–H104": 43, "Cl125–Si121–N97": 87, "H98–N97–Si121": 94}, "imaginary_wavenumber_per_cm": 1467, "stiff_vibrations_per_cm": [1748, 2211, 2246, 2904], "bonded_neighbours_Å": {"N97": "H98 1.32, Si121 1.72, Ti83 2.13, Ti82 2.16, Ti79 2.26", "H98": "N97 1.32, Ti82 1.87", "N103": "H104 1.05, Ti73 2.04, Ti82 2.07, Ti84 2.17", "H104": "N103 1.05", "Si121": "H122 1.48, H123 1.48, N97 1.72, Cl124 2.07", "Cl125": "none"}, "bader_charges_e": {"N97": -1.91, "H98": 0.41, "N103": -1.51, "H104": 0.46, "Si121": 2.95, "Cl125": -0.74}, "work_function_eV": 5.07, "dipole_e_Å": 0.43}, {"state": "intermediate 4", "is": "a minimum", "energy_eV": -0.89, "lengths_Å": {"H104–Cl125": 2.07, "Si121–N97": 1.7, "N103–H104": 1.06, "Si121–Cl125": 4.85, "H98–N103": 1.03, "N97–H98": 2.69}, "stiff_vibrations_per_cm": [1539, 2191, 2212, 2768, 3364], "bonded_neighbours_Å": {"N97": "Si121 1.70, Ti79 2.05, Ti82 2.06, Ti83 2.07", "H98": "N103 1.03", "N103": "H98 1.03, H104 1.06, Ti82 2.11, Ti84 2.21, Ti73 2.22", "H104": "N103 1.06", "Si121": "H122 1.48, H123 1.49, N97 1.70, Cl124 2.08", "Cl125": "none"}, "bader_charges_e": {"N97": -1.93, "H98": 0.4, "N103": -1.47, "H104": 0.46, "Si121": 2.95, "Cl125": -0.73}, "work_function_eV": 5.06, "dipole_e_Å": 0.44}, {"state": "saddle 4", "is": "a saddle", "energy_eV": -0.67, "lengths_Å": {"H104–Cl125": 1.44, "Si121–N97": 1.69, "N103–H104": 1.49, "Si121–Cl125": 4.21, "H98–N103": 1.02, "N97–H98": 2.79}, "angles_deg": {"N103–H104–Cl125": 167, "Si121–Cl125–H104": 59, "Cl125–Si121–N97": 100, "H98–N97–Si121": 75}, "imaginary_wavenumber_per_cm": 368, "stiff_vibrations_per_cm": [2186, 2196, 3407], "bonded_neighbours_Å": {"N97": "Si121 1.69, Ti79 2.06, Ti82 2.07, Ti83 2.08", "H98": "N103 1.02", "N103": "H98 1.02, Ti84 2.05, Ti82 2.07, Ti73 2.15", "H104": "Cl125 1.44", "Si121": "H122 1.48, H123 1.49, N97 1.69, Cl124 2.09", "Cl125": "H104 1.44"}, "bader_charges_e": {"N97": -1.94, "H98": 0.39, "N103": -1.49, "H104": 0.42, "Si121": 2.95, "Cl125": -0.55}, "work_function_eV": 4.32, "dipole_e_Å": 0.82}, {"state": "the path's end", "is": "a minimum", "energy_eV": -0.73, "lengths_Å": {"H104–Cl125": 1.3, "Si121–N97": 1.69, "N103–H104": 2.5, "Si121–Cl125": 4.84, "H98–N103": 1.02, "N97–H98": 3.05}, "stiff_vibrations_per_cm": [2183, 2191, 2658, 3500], "bonded_neighbours_Å": {"N97": "Si121 1.69, Ti82 2.06, Ti79 2.07, Ti83 2.08", "H98": "N103 1.02", "N103": "H98 1.02, Ti84 2.02, Ti82 2.03, Ti73 2.04", "H104": "Cl125 1.30", "Si121": "H122 1.48, H123 1.49, N97 1.69, Cl124 2.10", "Cl125": "H104 1.30"}, "bader_charges_e": {"N97": -1.95, "H98": 0.38, "N103": -1.46, "H104": 0.33, "Si121": 2.95, "Cl125": -0.37}, "work_function_eV": 3.86, "dipole_e_Å": 1.06}, {"state": "the surface after the step", "is": "a minimum", "lengths_Å": {"Si121–N97": 1.68, "H98–N103": 1.01, "N97–H98": 3.16}, "stiff_vibrations_per_cm": [2178, 2188, 3508], "bonded_neighbours_Å": {"N97": "Si121 1.68, Ti82 2.06, Ti79 2.07, Ti83 2.09", "H98": "N103 1.01", "N103": "H98 1.01, Ti82 2.03, Ti84 2.03, Ti73 2.03", "Si121": "H122 1.49, H123 1.49, N97 1.68, Cl124 2.11"}, "bader_charges_e": {"N97": -1.96, "H98": 0.37, "N103": -1.45, "Si121": 2.95}, "work_function_eV": 3.42, "dipole_e_Å": 1.28}, {"state": "the leaving gas", "is": "a molecule of HCl", "lengths_Å": {"H104–Cl125": 1.28}, "stiff_vibrations_per_cm": [2972], "bonded_neighbours_Å": {"H104": "Cl125 1.28", "Cl125": "H104 1.28"}, "bader_charges_e": {"H104": 0.29, "Cl125": -0.29}, "homo_lumo_gap_eV": {"r²SCAN+rVV10": 7.77}}]}, "structures": {"about": "Positions in Å of the reacting groups and the atoms that hold them, with the vacuum along +z. The slab is periodic in its plane, so two bonded atoms may be printed a cell apart. The minima and saddles are r²SCAN+rVV10's.", "the path's start": "Ti73 6.03 7.47 14.29; Ti79 0.87 7.47 14.30; Ti82 3.45 5.97 14.28; Ti83 3.45 8.96 14.28; Ti84 6.04 4.48 14.29; N97 2.59 7.47 15.35; H98 2.66 7.42 16.37; N103 5.17 5.97 15.36; H104 5.17 5.98 16.37; Si121 1.46 8.97 18.72; H122 1.02 10.20 18.05; H123 0.98 7.74 18.07; Cl124 0.75 9.00 20.64; Cl125 3.51 8.94 18.75", "saddle 1": "Ti73 6.03 7.47 14.29; Ti79 0.89 7.46 14.33; Ti82 3.44 5.93 14.24; Ti83 3.44 9.00 14.27; Ti84 6.03 4.49 14.28; N97 2.60 7.49 15.49; H98 3.48 7.26 15.97; N103 5.16 5.98 15.36; H104 5.20 5.94 16.37; Si121 1.95 7.55 17.58; H122 1.72 8.97 17.26; H123 1.71 6.13 17.31; Cl124 0.52 7.58 19.18; Cl125 3.88 7.55 18.43", "saddle 2": "Ti73 6.03 7.47 14.25; Ti79 0.86 7.46 14.28; Ti82 3.46 5.91 14.24; Ti83 3.46 9.02 14.29; Ti84 6.03 4.49 14.30; N97 2.64 7.51 15.69; H98 3.65 7.27 15.84; N103 5.17 5.98 15.33; H104 5.25 6.11 16.35; Si121 2.37 7.54 17.46; H122 2.66 8.87 18.02; H123 2.64 6.21 18.03; Cl124 0.29 7.54 18.08; Cl125 5.05 7.49 18.04", "saddle 3": "Ti73 6.04 7.47 14.28; Ti79 0.87 7.46 14.30; Ti82 3.43 5.90 14.17; Ti83 3.46 9.00 14.29; Ti84 6.02 4.49 14.25; N97 2.76 7.43 15.55; H98 3.94 6.85 15.70; N103 5.08 6.07 15.40; H104 5.32 5.70 16.36; Si121 2.55 7.71 17.24; H122 1.65 8.84 17.54; H123 3.88 7.94 17.86; Cl124 1.76 6.09 18.24; Cl125 6.03 4.53 17.96", "saddle 4": "Ti73 6.06 7.48 14.24; Ti79 0.86 7.46 14.29; Ti82 3.44 5.96 14.29; Ti83 3.46 8.96 14.29; Ti84 6.04 4.49 14.30; N97 2.59 7.46 15.43; H98 5.16 6.67 16.17; N103 5.16 5.95 15.44; H104 5.31 5.14 16.68; Si121 2.64 7.63 17.11; H122 1.95 8.85 17.60; H123 4.03 7.63 17.64; Cl124 1.71 6.10 18.18; Cl125 5.46 4.65 18.03", "the path's end": "Ti73 6.04 7.47 14.28; Ti79 0.86 7.47 14.29; Ti82 3.45 5.97 14.29; Ti83 3.46 8.96 14.29; Ti84 6.04 4.48 14.31; N97 2.58 7.46 15.42; H98 5.13 6.09 16.37; N103 5.17 5.98 15.36; H104 6.06 4.37 17.06; Si121 2.67 7.64 17.10; H122 1.97 8.84 17.61; H123 4.06 7.63 17.63; Cl124 1.76 6.09 18.19; Cl125 6.06 4.42 18.36"}, "run_times": ["search for the step's paths with the learned potential PET-MAD and D3(BJ) (125 atoms): 3,703 s on 16 vCPUs (AMD EPYC).", "first guesses at the step's saddles with the learned potential PET-MAD and D3(BJ) (125 atoms): 491 s on 16 vCPUs (AMD EPYC).", "searches for saddles and their ends with a learned potential, and not DFT, 3 runs (125 atoms): 16 to 280 s each on one shared H100.", "turning groups about their bonds, with no energies: 3 s on 4 vCPUs (AMD EPYC).", "relaxations with a learned potential, and not DFT, 2 runs (123 to 125 atoms): 20 to 27 s each on one shared H100.", "checks of the proposed structures with the learned potential PET-MAD and D3(BJ), 2 runs (125 atoms): 34 to 172 s each on 8 vCPUs (AMD EPYC).", "r²SCAN+rVV10 relaxation in our DFT code, with the learned potential PET-MAD choosing the steps, 10 runs (120 to 125 atoms): 115 to 1,304 s each on 16 vCPUs (AMD EPYC, Intel Xeon).", "r²SCAN+rVV10 single point in our DFT code, with a search for lower electronic states, 20 runs (120 to 125 atoms): 591 to 2,390 s each on 16 vCPUs (AMD EPYC, AMD EPYC 9755, Intel Xeon, Intel Xeon Platinum 8259CL).", "r²SCAN+rVV10 relaxation of a molecule in our DFT code, with the learned potential PET-MAD choosing the steps, 2 runs (2 to 5 atoms): 17 to 22 s each on 8 vCPUs (AMD EPYC).", "r²SCAN+rVV10 single point of a molecule in our DFT code, with a search for lower electronic states, 2 runs (2 to 5 atoms): 23 to 31 s each on 8 vCPUs (AMD EPYC, AMD EPYC 9755).", "r²SCAN+rVV10 search for saddles and their ends in our DFT code, with the learned potential PET-MAD choosing the steps (125 atoms): 8,468 s on 16 vCPUs (AMD EPYC).", "search for the lowest product with the learned potential PET-MAD and D3(BJ) (125 atoms): 199 s on 16 vCPUs (Intel Xeon).", "rev-vdW-DF2 single point of a molecule in our DFT code, with a search for lower electronic states, 2 runs (2 to 5 atoms): 14 to 31 s each on 8 vCPUs (AMD EPYC, Intel Xeon).", "RPBE single point of a molecule in our DFT code, with a search for lower electronic states, 2 runs (2 to 5 atoms): 8 to 16 s each on 8 vCPUs (AMD EPYC, Intel Xeon).", "rev-vdW-DF2 single point in our DFT code, with a search for lower electronic states (120 atoms): 443 s on 16 vCPUs (AMD EPYC).", "RPBE single point in our DFT code, with a search for lower electronic states (120 atoms): 341 s on 16 vCPUs (AMD EPYC).", "rev-vdW-DF2 single points on 8 structures in our DFT code, with a search for lower electronic states (125 atoms): 10,610 s on 16 vCPUs (Intel Xeon).", "RPBE single points on 8 structures in our DFT code, with a search for lower electronic states (125 atoms): 3,363 s on 16 vCPUs (Intel Xeon).", "r²SCAN+rVV10 force constants by finite differences in our DFT code, 9 runs (120 to 125 atoms): 2,440 to 10,841 s each on 16 vCPUs (AMD EPYC, Intel Xeon).", "r²SCAN+rVV10 force constants by finite differences in our DFT code, 2 runs (2 to 5 atoms): 70 to 102 s each on 8 vCPUs (AMD EPYC, Intel Xeon)."]}